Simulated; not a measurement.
{"formula": "Ca2TaPt3Ge4", "space_group": "P-4m2", "property": "optical response and colour of a metal", "method": {"name": "r²SCAN", "program": "dft", "known_error": "In our tests on 21 metals, its reflectance near 633 nm missed the measured one by 4 percentage points in the median, but by 19 to 28 in copper, TiN and AuAl₂, and in an earlier test by 38 in VN."}, "notes": ["The spectrum is that of independent particles, without local fields or spin–orbit coupling. The free electrons' damping isn't calculated, but taken as 0.1 eV. The transitions between bands are smeared by 0.1 eV, and their lifetimes, which would smooth peaks and dips, are left out.", "A reflectance is a flat surface's at normal incidence, and the colour is that of its mirror reflection in daylight. They and ε are means over polarisations. The film is free-standing and has that mean ε, and the sunlight is AM1.5G. The sphere is far smaller than the wavelength, and a value for a range is a mean over photon energy.", "The lowest plasmon is taken as the first energy at which ε₁ rises through zero with an ε₂ under 2, or under 5 if that zero is sharp. The strongest peak of energy loss can lie far higher. Over 8 eV ε₁ often grazes zero, so the plasmon can be many eV wide, and another zero could have counted. Its energy hasn't been tested against measurement."], "values": {"unscreened_plasma_energy_of_free_electrons_eV": 3.49, "least_unscreened_plasma_energy_over_polarisations_eV": 1.23, "polarisation_of_plasmon_and_onset": "across c", "lowest_plasmon_eV": 16.3, "interband_onset_eV": null, "reflectance_percent": {"450 nm": 45, "550 nm": 51, "633 nm": 55, "650 nm": 54}, "permittivity_at_633_nm": {"ε1": -0.4, "ε2": 20}, "interband_ε2": {"0.5 eV": 59, "0.75 eV": 36, "1 eV": 26, "1.25 eV": 22, "1.5 eV": 19, "2 eV": 19, "3 eV": 9.8, "5 eV": 9.2}, "plasmonic_quality_−ε1/ε2_at_633_nm": 0.02, "colour_CIELAB": {"L*": 77, "a*": 0, "b*": 5, "C*": 5}, "sunlight_absorbed_by_an_opaque_piece_percent": 44, "daylight_through_a_10_nm_film_percent": 27, "width_of_hyperbolic_range_eV": 0.0, "absorption_of_a_small_sphere_in_water_um2_per_um3": {"400 to 700 nm": 20, "700 to 1350 nm": 6.0}, "mean_interband_ε2_from_800_to_2500_nm": 29}, "structure": {"cell": {"a": 4.155, "c": 11.045}, "sites": [["Ca", "2g", 0, 0.5, 0.2552], ["Ta", "1a", 0, 0, 0], ["Pt", "1b", 0.5, 0.5, 0], ["Pt", "2g", 0, 0.5, 0.628], ["Ge", "1c", 0.5, 0.5, 0.5], ["Ge", "1d", 0, 0, 0.5], ["Ge", "2g", 0, 0.5, 0.8557]], "relaxed_in": "r²SCAN", "starting_structure": "a calculated one from the Alexandria database"}, "ground_state": {"method": "r²SCAN", "program": "dft", "energy_above_hull_meV_per_atom": 59, "magnetic_order": "none"}, "notes_on_the_results": {"notes": ["The free electrons' plasma energy is 3.49 eV (4.2 across c and 1.2 along c). The plasmon is given for light polarised across c, where the crystal conducts best. That polarisation's ε₁ first rises through zero at 2.37 eV, but with an ε₂ of 12 that is too damped to count as a plasmon. The lowest zero that is sharp, or has little loss, is the plasmon at 16.30 eV.", "For light polarised across c, the ε₂ of the transitions between bands is already over 1 at 0.3 eV, the lowest energy that is looked at, so no onset is given. A clear window, in which it stays under 1 just above the plasmon, is looked for only where the plasmon lies under 5 eV.", "At 633 nm, by axis, ε is −2.7 + 15i across c and 4.3 + 30i along c. Depending on the polarisation, it reflects 53% across c and 58% along c, a contrast of 5 points.", "Between 0.5 and 5 eV, a small sphere of it in water absorbs with its most prominent peak at 3.20 eV, where its cross-section for each volume is 38 μm² per μm³ and ε is −0.83 + 7.3i for the polarisation that absorbs most. The sphere's plasmon needs ε₁ near −3.5 and a small ε₂.", "From 0.3 eV, the lowest energy that is looked at, to 2.22 eV, ε₁ is negative for one polarisation and positive for another, and that is the widest of several such stretches. But to count as hyperbolic it has to be larger in size than ε₂ in both, and no such range is 0.05 eV wide. Within that stretch it comes nearest at 0.30 eV, where ε is −137 + 153i across c and 40 + 54i along c."]}, "run_times": {"this_property": ["r²SCAN single point with independent-particle optics (10 atoms, 324 k-points, 162-point k-mesh for the optics, 159 bands, k·p interpolation between the k-points): 1.8 min on 4 vCPUs (AMD EPYC)."]}}